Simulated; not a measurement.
{"formula": "LaNiPtZn", "space_group": "R3m", "property": "relaxed structure and formation energy", "method": {"name": "r²SCAN", "program": "our DFT code", "known_error": "On alloys and other crystals with few anions or none in our tests, it missed measured formation enthalpies by 0.05 eV per atom and volumes by 1.5% on average. Its competing phases and elements may have used any of our builds. Put on one zero, their energies agreed within 0.13 meV per atom in nine of ten, but about one magnetic run in fifty ended in another state."}, "notes": ["A learned potential took the relaxation's first steps, and DFT finished it. No distortion of lower symmetry was looked for, except any that an order of spins or orbitals brings, so the crystal may be unstable against one.", "The values with spin–orbit coupling rest on a further run, with no atom moved. All the others leave it out. In our tests on six compounds, our DFT code and VASP differed by 0.01 eV per atom on average in the coupling's effect on the formation energy.", "The hull is built from a list of measured and predicted phases of these elements, in the same method. Most of those were relaxed by a learned potential and then loosely by DFT, which in a few left the potential's cell as it was.", "In our tests the cohesive energies of 22 transition metals missed by 0.4 eV per atom on average, and a compound carries its elements' errors in proportion.", "The states at the Fermi level are averaged over about 0.1 eV.", "Our list of phases has no other structure of this formula, so none was compared."], "values": {"formation_energy_eV_per_atom": -0.688, "energy_above_hull_meV_per_atom": 75, "cohesive_energy_eV_per_atom": 4.62, "band_gap_eV": 0.0, "states_at_fermi_level_per_eV_per_atom": 0.46, "unenhanced_sommerfeld_coefficient_mJ_per_K2_per_mol_of_atoms": 1.1, "density_g_per_cm3": 9.73, "volume_Å3_per_atom": 19.55, "magnetic_order": "none", "formation_energy_with_spin_orbit_eV_per_atom": -0.674, "band_gap_with_spin_orbit_eV": 0.0, "states_at_fermi_level_with_spin_orbit_per_eV_per_atom": 0.5, "dimensions_of_bonding": 3, "is_polar": true, "nearest_neighbours_Å": {"Ni–Zn": 2.51, "Pt–Zn": 2.56, "La–Ni": 2.85}, "neighbours": {"La": "4 Ni (1 at 2.85 and 3 at 3.21 Å), 4 Pt (1 at 3.01 and 3 at 3.11 Å) and 6 Zn (3 at 3.45 and 3 at 3.52 Å)", "Ni": "3 Zn at 2.51 Å, 3 Pt at 2.67 Å and 4 La (1 at 2.85 and 3 at 3.21 Å)", "Pt": "3 Zn at 2.56 Å, 3 Ni at 2.67 Å and 4 La (1 at 3.01 and 3 at 3.11 Å)", "Zn": "3 Ni at 2.51 Å, 3 Pt at 2.56 Å and 6 La (3 at 3.45 and 3 at 3.52 Å) [distorted icosahedron]"}, "lowest_mixture_of_other_formulas": [{"formula": "LaPt", "space_group": "Cmcm", "share_of_atoms": 0.5, "formation_energy_eV_per_atom": -1.273, "structure_is_from": "the Materials Project"}, {"formula": "NiZn", "space_group": "P4/mmm", "share_of_atoms": 0.5, "formation_energy_eV_per_atom": -0.254, "structure_is_from": "the Materials Project"}], "energy_above_that_mixture_meV_per_atom": 75}, "structure": {"cell": {"a": 4.3, "c": 14.65}, "sites": [["La", "3a", 0, 0, 0], ["Ni", "3a", 0, 0, 0.1943], ["Pt", "3a", 0, 0, 0.7946], ["Zn", "3a", 0, 0, 0.5033]], "relaxed_in": "r²SCAN", "before_relaxation": {"source": "a calculated one from the Alexandria database", "space_group": "R3m", "cell": {"a": 4.344, "c": 14.601}, "sites": [["La", "3a", 0, 0, 0], ["Ni", "3a", 0, 0, 0.1971], ["Pt", "3a", 0, 0, 0.7928], ["Zn", "3a", 0, 0, 0.504]]}}, "notes_on_the_results": {"notes": ["The formation energy is relative to double hcp La, ferromagnetic fcc Ni, fcc Pt and hcp Zn.", "No lower state came from starting with parallel or opposed spins."]}, "run_times": {"relaxation_and_ground_state": ["The learned potential PET-OMat, first guess at the structure, which DFT may not use (4 atoms): 13 s on 4 vCPUs (AMD EPYC).", "Our DFT code, r²SCAN single point, 8 runs: from 6 s (4 atoms, 448 k-points, light settings) to 41 s (8 atoms, 224 k-points, spin-polarised, light settings) on 4 vCPUs (AMD EPYC), summing to 1.9 min.", "Our DFT code, r²SCAN single point (8 atoms, 256 k-points, spin-polarised, light settings): 14 s on 16 vCPUs (AMD EPYC).", "Our DFT code, r²SCAN relaxation (4 atoms, 675 k-points, 5 steps): 13 s on 4 vCPUs (AMD EPYC).", "Our DFT code, r²SCAN relaxation (4 atoms, 3,125 k-points, 6 steps): 28 s on 16 vCPUs (AMD EPYC).", "Our DFT code, r²SCAN single point with band energies (4 atoms, 675 k-points, bands at 292 k-points): 20 s on 4 vCPUs (AMD EPYC).", "Our DFT code, r²SCAN single point with density of states (4 atoms, 1,960 k-points): 22 s on 4 vCPUs (AMD EPYC).", "Our DFT code, r²SCAN+SOC single point with density of states (4 atoms, 1,960 k-points): 25 s on 16 vCPUs (AMD EPYC).", "Together these used 30 vCPU-minutes."]}}